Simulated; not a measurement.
{"formula": "CuBe", "space_group": "Pm-3m", "property": "plasma frequency and Fermi velocity", "method": {"name": "r²SCAN", "program": "The DFT code and BoltzTraP2 26.3.1", "known_error": "In our tests on 28 metals, its plasma frequencies missed the measured ones by 13% in the median and were mostly too high, most of all in the magnets Fe and FeSn, at 1.7 and 2.6 times the measured."}, "notes": ["BoltzTraP2 interpolated the bands from 330 irreducible k-points. The sums over the Fermi surface are at 300 K, without spin–orbit coupling. The plasma frequency is Drude's, unscreened. All electrons are taken to have one mean free path λ, which isn't calculated. Correlations that make electrons heavier are left out."], "structure": {"cell": {"a": 2.673}, "sites": [["Cu", "1a", 0, 0, 0], ["Be", "1b", 0.5, 0.5, 0.5]], "relaxed_in": "r²SCAN", "starting_structure": "a measured one from the Crystallography Open Database"}, "values": {"plasma_frequency_eV": 9.73, "rms_fermi_velocity_1e5_m_per_s": 12.2, "resistivity_times_mean_free_path_1e-16_ohm_m2": 6.34}, "ground_state": {"method": "r²SCAN", "program": "dft", "energy_above_hull_meV_per_atom": 0, "magnetic_order": "none"}, "notes_on_the_results": {"notes": ["On their own k-mesh, these sums have 0.23 states per eV and atom at the Fermi level."]}, "run_times": {"this_property": ["r²SCAN single point with band energies, 3 runs (2 atoms, 2,916 k-points): from 5 s (bands at 140 k-points) to 6 s (bands at 320 k-points) on 4 vCPUs (AMD EPYC), summing to 16 s.", "BoltzTraP2, band interpolation and Boltzmann transport, 2 runs (2 atoms, 2 bands): 6 s (140 irreducible k-points) and 6 s (330 irreducible k-points) on 4 vCPUs (Intel Xeon).", "Together these used 1.9 vCPU-minutes."]}}